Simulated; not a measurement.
{"formula": "CuCr4SnSe8", "space_group": "F-43m", "property": "magnetic ground state among collinear orders", "method": {"name": "r²SCAN", "program": "dft", "known_error": "On metals of V to Ni other than oxides and halides in our tests, it told rightly whether a magnet has a net moment or is an antiferromagnet in 82 of 96, made strong magnets' net moments 14% too large on average, and gave moments to 13 of 22 that have no magnetic order. Its competing phases and elements may have used one too. Put on one zero, their energies agreed within 0.13 meV per atom in nine of ten, but about one magnetic run in fifty ended in another state."}, "notes": ["The moments are spins alone, and a site's is that within a sphere whose radius is about 0.4 of its atom's shortest bond.", "A label such as Se1 counts that element's sites, in the structure's order.", "The values with spin–orbit coupling rest on a further run, with no atom moved and the spins started along c. All the others leave it out.", "The polarisation is averaged over about 0.1 eV.", "Moments that are too large can reverse the polarisation's sign, as they do in iron.", "In our tests r²SCAN made most magnetic metals' net moments too large, a few by over half. A weak moment can be several times too large, and even a large one may not be real.", "Without a U, r²SCAN can turn an insulating sulfide or selenide with moments into a metal, as r²SCAN did GaV₄S₈ in our tests, though most such metals had no gap in HSE06 either."], "caution": "Some of these results are doubtful; see the notes after them.", "structure": {"cell": {"a": 10.699}, "sites": [["Cu", "4a", 0, 0, 0], ["Cr", "16e", 0.6301, 0.6301, 0.6301], ["Sn", "4c", 0.25, 0.25, 0.25], ["Se", "16e", 0.3915, 0.3915, 0.3915], ["Se", "16e", 0.8669, 0.8669, 0.8669]], "relaxed_in": "r²SCAN", "starting_structure": "a calculated one, made by putting other elements into a structure from the Materials Project or the Crystallography Open Database and relaxing it with the learned potential PET-OMat"}, "values": {"magnetic_order": "ferromagnetic", "kind_of_order_is_decided_in_this_method": true, "net_moment_μB_per_formula_unit": 11.94, "magnetisation_T": 0.45, "site_moments_μB": {"Cu": -0.09, "Cr": 2.97, "Se1": -0.09, "Se2": -0.12}, "spin_polarisation_at_fermi_level_percent": 58, "with_spin_orbit": {"sizes_of_spin_moments_μB": {"Cr": 2.98}, "net_spin_moment_μB_per_formula_unit": 12.03}, "without_it_on_the_same_k_points": {"sizes_of_spin_moments_μB": {"Cr": 2.98}, "net_spin_moment_μB_per_formula_unit": 12.03}, "list_of_orders": [{"order": "parallel spins", "energy_meV_per_magnetic_atom": 0}, {"order": "spins opposed in 2/3 of the Cr–Cr pairs at 3.63 Å, none at 3.94 Å and 2/3 at 6.55 Å", "energy_meV_per_magnetic_atom": 14.5}, {"order": "spins opposed in half of the Cr–Cr pairs at 3.63 Å, none at 3.94 Å and half at 6.55 Å", "energy_meV_per_magnetic_atom": 14.7}, {"order": "spins opposed in none of the Cr–Cr pairs at 3.63 Å, 2/3 at 3.94 Å and 2/3 at 6.55 Å", "energy_meV_per_magnetic_atom": 30}]}, "ground_state": {"method": "r²SCAN", "program": "dft", "energy_above_hull_meV_per_atom": 19}, "notes_on_the_results": {"notes": ["By their coarse meshes of k-points, the list's energies can be several meV off.", "This is the lowest state found from seven collinear starts. The list's distances and energies, per Cr, are from rougher runs with fewer k-points, on the structure relaxed from parallel spins. With the two compared states relaxed and with the full k-points, the best other state (spins opposed in half of the pairs at 3.63 Å, none at 3.94 Å and half at 6.55 Å) lies 11.5 meV per Cr higher. The list leaves out further states, from +44 up."]}}